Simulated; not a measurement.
{"formula": "CoTa2S6", "space_group": "C2/m", "property": "Bader charges", "method": {"name": "r²SCAN+rVV10, with Bader's analysis of the density", "program": "our DFT code", "known_error": "In our tests on over 100 crystals, our DFT code's and VASP's mean charges of an element differed by 0.01 e in the median, and by about 0.3 e at most, in perchlorates, where our DFT code's match a calculation with all the electrons."}, "notes": ["Sites are numbered by element in the order of the structure's list, and are given only where an element's atoms differ by 0.05 e or more.", "A Bader charge is not an oxidation state: in a salt it's usually smaller, and in an alloy it also counts how the atoms share the space.", "Our own script averages the atoms' charges, and gives any maximum of the density on a bond between two like atoms of a non-metal or metalloid to those atoms.", "The values leave out spin–orbit coupling.", "The remaining notes are on the crystal's structure and ground state.", "r²SCAN's large moments can open a gap in a chalcogenide or pnictide of Fe, Co or Ni that is really a metal, as FeSe is, though a real gap may also be over twice as wide.", "r²SCAN+rVV10 can choose the wrong magnetic order, or give one to a crystal that really has none."], "caution": "The crystal's structure or ground state is in some doubt; see the notes after the results.", "structure": {"cell": {"a": 11.974, "b": 3.266, "c": 9.921, "beta": 117.67}, "sites": [["Co", "2a", 0, 0, 0], ["Ta", "4i", 0.3153, 0, 0.7083], ["S", "4i", 0.0089, 0, 0.2273], ["S", "4i", 0.2072, 0, 0.1182], ["S", "4i", 0.3423, 0, 0.4627]], "relaxed_in": "r²SCAN+rVV10", "starting_structure": "a calculated one from the Alexandria database"}, "values": {"mean_charges_e": {"Co": 0.63, "Ta": 2.09, "S": -0.8}, "charges_of_unlike_sites_e": {"S1": -0.78, "S2": -0.77, "S3": -0.86}, "mean_basin_volumes_Å3": {"Co": 12.0, "Ta": 11.7, "S": 22.7}}, "ground_state": {"method": "r²SCAN+rVV10", "program": "our DFT code", "energy_above_hull_meV_per_atom": 48, "magnetic_order": "antiferromagnetic", "kind_of_order_is_decided_in_this_method": false}, "notes_on_the_results": {"notes": ["The remaining notes are on the crystal's structure and ground state.", "In its magnetic order, a distortion strains the crystal by up to 1.8% and shifts atoms by up to 0.10 Å, which is averaged out in the structure that is given.", "The ground state's band edges weren't searched for again with spin–orbit coupling, so its gap with that may be too wide."]}, "run_times": {"this_property": ["Our DFT code, r²SCAN+rVV10 single point with Bader charges (36 atoms, 200 k-points, spin-polarised): 7.2 min on 16 vCPUs (AMD EPYC)."]}}